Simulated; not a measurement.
{"formula": "Y2TiRuSi2", "space_group": "P-4m2", "property": "orbital make-up of the electronic states", "method": {"name": "r²SCAN, with Löwdin's projections of the states", "program": "our DFT code", "known_error": "In our tests on 61 crystals, our DFT code and VASP agreed within 0.05 eV on a centre and 1 point on a share nine times in ten, but another choice of orbitals often changes a share by 10 to 60% of itself, and typically moves a centre by 0.1 eV, or by 0.3 for an early metal's d and 0.7 for a metal's p."}, "notes": ["Our DFT code projects the states on free atoms' orbitals, made orthogonal by Löwdin's method, and our own script averages over energy, so counts and shares are approximate.", "A shell's centre is the mean energy of the middle 80% of its filled states, over all its element's atoms, and its marks are the means around their 10% and 90% points. Its count includes its share of the bonds, so a formally empty shell has one too.", "Energies are from the Fermi level, and states are counted down to −12 eV, or −17 for Y 4d, Ti 3d and Si 3p. A shell may have gaps between its marks, so its centre is a mean and needn't be a level. Weight in a distant band can pull a mark far out, and the centre too.", "Densities of states are of both spins, and are converged to about 5%, except beside narrow peaks and in dips. Those at the Fermi level are averaged over about 0.1 eV, so beside a steep edge they take in its tail.", "The rest of the states lies in shells that aren't named, such as most elements' outer s, or in no orbital, as between the atoms. Most metals' empty p shells aren't projected on, so their neighbours' counts and shares take in part of that weight.", "The d shell of Y is wide enough to take in part of the neighbours' states, so its weight in the filled states and at the Fermi level can be too high."], "caution": "The crystal's structure or ground state is in some doubt; see the notes after the results.", "structure": {"cell": {"a": 3.944, "c": 7.465}, "sites": [["Y", "2g", 0, 0.5, 0.3462], ["Ti", "1a", 0, 0, 0], ["Ru", "1b", 0.5, 0.5, 0], ["Si", "2g", 0, 0.5, 0.7782]], "relaxed_in": "r²SCAN", "starting_structure": "a calculated one from the Open Quantum Materials Database"}, "values": {"filled_shells": {"Y 4d": {"electrons_per_atom": 2.1, "centre_eV": -1.94, "lower_mark_eV": -6.1, "upper_mark_eV": -0.3}, "Ti 3d": {"electrons_per_atom": 2.8, "centre_eV": -1.98, "lower_mark_eV": -4.9, "upper_mark_eV": -0.4}, "Ru 4d": {"electrons_per_atom": 7.4, "centre_eV": -2.47, "lower_mark_eV": -4.3, "upper_mark_eV": -0.8}, "Si 3p": {"electrons_per_atom": 3.1, "centre_eV": -2.74, "lower_mark_eV": -4.4, "upper_mark_eV": -1.0}}, "states_at_the_fermi_level_per_eV_per_atom": 0.51, "mean_states_per_eV_per_atom_in_ranges_from_the_fermi_level": {"−1.5 to 0 eV": 0.76, "−0.3 to 0 eV": 0.55, "0 to 0.3 eV": 0.6, "0 to 1.5 eV": 0.79}, "shares_at_the_fermi_level_percent": {"Y 4d": 34, "Ti 3d": 25, "Ru 4d": 22, "Si 3p": 11, "the rest": 8}, "states_at_the_fermi_level_per_eV_per_atom_of_its_element": {"Y 4d": 0.52, "Ti 3d": 0.76, "Ru 4d": 0.68, "Si 3p": 0.16}}, "ground_state": {"method": "r²SCAN", "program": "our DFT code", "energy_above_hull_meV_per_atom": 64, "magnetic_order": "ferrimagnetic", "kind_of_order_is_decided_in_this_method": false}, "notes_on_the_results": {"notes": ["Within 1.5 eV of the Fermi level the density of states, per eV and atom and averaged over about 0.1 eV, is highest (1.20) at +1.25 eV. Within 1.5 eV of the Fermi level it is lowest (0.51) at −0.05 eV.", "The remaining notes are on the crystal's structure and ground state.", "The magnetic order is undecided, since the lowest states are too close to rank with confidence. DFT often gives a metal weak moments that the real one lacks, so this one's may not be real."]}, "run_times": {"this_property": ["Our DFT code, r²SCAN single point with density of states (6 atoms, 405 k-points, 2,601-point k-mesh for the density of states, spin-polarised): 33 s on 16 vCPUs (AMD EPYC)."]}}